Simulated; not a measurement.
{"step": "AlH3Cl* → AlH3* + Cl*", "face": "θ-CuAl₂(101)", "about": "Part of a network of reactions for the thermal atomic layer deposition of CuAl2 on itself. The slab was cut from the crystal at rev-vdW-DF2's lattice (a = 6.044, c = 4.870 Å), and is 6.3 Å thick, with its lowest 42% of atoms held and Al and Cu outermost. In rev-vdW-DF2 its surface energy is 20% above that of the lowest face that was tried, (001), at chemical potentials midway between those of the film's equilibria with its two neighbouring solids. In rev-vdW-DF2's tests of this slab with Cl, CO and an adatom, a finer k-mesh than the energies' moved an energy of adsorption by up to 0.03 eV (2.5%), a wider cell (where the site was the same) by 0.01 eV (1.1%), and more held layers by 0.11 eV (10.4%), where the percentages are of those energies' mean size. By rev-vdW-DF2's static energies this ending would take up more Al even at the film's Al-poor limit, so a lone fragment here binds to a face that would probably be partly covered. The film is taken to be this form of the crystal, though it may grow in another, or be amorphous.", "method": "Plane-wave PAW DFT in our DFT code. rev-vdW-DF2 made the structures and vibrations, from starts that learned potentials proposed, and r²SCAN+rVV10, optB88-vdW and RPBE are single points on those structures. optB88-vdW is close kin to rev-vdW-DF2, so their agreement shows little, and RPBE has no dispersion, so it binds large fragments too weakly. A star marks what is adsorbed. Each fragment is alone in its cell on a clean face, where a film that grows is crowded and rough. Energies are electronic, with no zero-point energy unless they say so. The slab is Al48Cu24, with its lowest 30 atoms held, in a cell of 1.41 nm² by 22.5 Å, with a dipole correction. Its k-mesh is 2×2 shifted for structures and 3×3 shifted for energies, which are extrapolated from a Gaussian smearing of 0.2 eV. Each energy had a search for lower electronic states. rev-vdW-DF2's also tested for a magnet, and the other methods have spin only where it found one. Wavenumbers are with the slab held still, so by the reduced mass the stretch of a bond to one of its atoms is too low, by up to about half where that atom is much the lighter. Reactants and products are each at their lowest found, and apart, from runs that aren't among those timed here. Atoms count as bonded within 1.22 times the sum of their covalent radii plus 0.1 Å, and hollows of different stacking aren't told apart.", "search": "The learned potential PET-MAD began 18 scans and 40 guesses with the bonds half made, and refined the lowest, which it also tried at 24 other places. Another learned potential climbed from 32 copies of the lowest tops. DFT tried 3 of the lowest paths, and a lower one may exist. Moves between sites and conformers are taken to be faster than the step. One calculator jumped between all these structures, which is the likely cause of any warning on its trajectory's energy.", "known_errors": ["Against 15 barriers of small molecules on Ru, Rh, Ir and NiAl, derived from measurements (three are those of functionals that match molecular beams, one of them RPBE), the mean absolute error was 0.41 eV (46% of the mean size) in rev-vdW-DF2, 0.50 (55%) in r²SCAN+rVV10, 0.35 (39%) in optB88-vdW and 0.16 (18%) in RPBE. On average rev-vdW-DF2 put the 7 from the gas 0.56 eV (77%) too low, the 5 splittings on the surface 0.29 eV (31%) too low and the 3 recombinations 0.28 eV (22%) too high. In rev-vdW-DF2, 29 differences between them of over 0.2 eV (0.87 on average) were 58% off, and 86% had the right sign. So rev-vdW-DF2 missed our pass mark (0.2 eV and 25%, with differences under 50% off and 85% right in sign). RPBE met it. Trends between faces are barely tested. No measured case had a halogen, a precursor or a large ligand, or was on Mo or a silicide.", "In all 26 whole reactions that were checked against tabulated enthalpies (of metal halides, carbonyls and RuO₄), all four methods put the way from the gaseous precursor to the film too far uphill, by a mean 1.6 to 1.9 eV a molecule (47% to 57% of the mean size). Their spread doesn't show this error, and how it's shared among the steps is unknown.", "A random 162 steps were searched again on PET-MAD alone, about three times as hard and from another seed. In rev-vdW-DF2 its top was over 0.1 eV lower (about 14% of a typical barrier) in 24, and that much higher in 11. Only 10 of the lower ones were converged saddles that lead to the products, and those were at most 0.5 eV lower.", "As a test of the program alone, VASP made r²SCAN+rVV10 single points on the same structures for 1099 steps of smaller fragments without spin. Its barriers differed from our DFT code's by a mean 0.004 eV (0.6% of their mean size), and by at most 0.03."], "outcome": "The top is a saddle that was converged on DFT's forces, with a negative curvature along its mode. DFT relaxations from its two sides gave the structures before and after it. Those could stop at 0.05 eV/Å, so either may be a shelf and no true minimum.", "top_above_the_reactants_eV": {"rev-vdW-DF2": 0.14, "r²SCAN+rVV10": 0.14, "optB88-vdW": 0.14, "RPBE": 0.16, "range": "0.02 eV, 14% of their mean size (0.00 eV without RPBE)"}, "reaction_energy_eV": {"rev-vdW-DF2": -0.19, "r²SCAN+rVV10": -0.21, "optB88-vdW": -0.19, "RPBE": -0.2, "range": "0.02 eV, 10% of their mean size (0.02 eV without RPBE)", "signs": "agree"}, "rates": {"about": "By transition-state theory, at kT/h over the highest in free energy of the top and the two sides, with no tunnelling, diffusion or count of equivalent paths. Where two fragments meet, a constant is per site, and is to be multiplied by both coverages. The adsorbate's atoms vibrate harmonically on a rigid slab, with imaginary modes and those under 50 cm⁻¹ raised to that, which understates the entropy of what is loosely bound.", "°C": [200, 300, 400], "forward": {"rev-vdW-DF2_zero_point_change_to_the_top_eV": -0.01, "rev-vdW-DF2_prefactor_over_the_top_at_300_°C_per_s": "3.1e+12", "log10_rate_constant_per_s": {"rev-vdW-DF2": [11.1, 11.3, 11.5], "r²SCAN+rVV10": [11.1, 11.4, 11.6], "optB88-vdW": [11.2, 11.4, 11.6], "RPBE": [10.9, 11.2, 11.4], "range": [0.3, 0.2, 0.2], "range_without_RPBE": [0.1, 0.1, 0.1]}}, "backward": {"rev-vdW-DF2_zero_point_change_to_the_top_eV": 0.01, "rev-vdW-DF2_prefactor_over_the_top_at_300_°C_per_s": "3.5e+12", "log10_rate_constant_per_s": {"rev-vdW-DF2": [8.9, 9.6, 10.0], "r²SCAN+rVV10": [8.7, 9.4, 9.9], "optB88-vdW": [9.0, 9.6, 10.0], "RPBE": [8.6, 9.3, 9.8], "range": [0.4, 0.3, 0.2], "range_without_RPBE": [0.3, 0.2, 0.1]}}}, "in_rev-vdW-DF2": {"apart": {"AlH3Cl*": "Al to 1 Al and 1 Cu; Cl to 1 Al; H to 1 Cu; H to 1 Al", "AlH3*": "Al to 2 Al and 1 Cu; H to 1 Al (×2)", "Cl*": "Cl to 1 Al and 1 Cu"}, "along_the_path": {"before": {"eV_against_the_top_on_the_structures_mesh": -0.14, "parting_Al1–Cl2_Å": 2.32, "bonded": "Al to 1 Al and 1 Cu; Cl to 1 Al; H to 1 Cu; H to 1 Al"}, "top": {"eV_against_the_top_on_the_structures_mesh": 0.0, "parting_Al1–Cl2_Å": 3.05, "bonded": "Al to 2 Al and 1 Cu; Cl to 1 Al; H to 1 Cu; H to 1 Al"}, "after": {"eV_against_the_top_on_the_structures_mesh": 0.0, "parting_Al1–Cl2_Å": 3.39, "bonded": "Al to 2 Al and 1 Cu; Cl to 1 Al; H to 1 Cu; H to 1 Al"}}, "at_the_top": {"bonds_to_the_slab_Å": {"Al1–Cu(s)": [2.42], "Al1–Al(s)": [2.79, 2.92], "Cl2–Al(s)": [2.2], "H3–Cu(s)": [1.63], "H5–Al(s)": [1.81]}, "own_bonds_Å": {"Al1–H3": 1.77, "Al1–H4": 1.58, "Al1–H5": 1.68}, "bader_charge_e": -0.89, "bader_charges_e": {"Al1": 1.98, "Cl2": -0.82, "H3": -0.56, "H4": -0.67, "H5": -0.83}, "work_function_eV": {"clean": 4.6, "with_it": 4.83}, "d_band_centre_of_the_bonded_atoms_when_clean_eV": -3.3, "largest_move_of_a_slab_atom_Å": 0.44, "wavenumbers_cm-1": "59i 63 97 151 238 269 388 415 544 566 1039 1124 1402 1490 1909", "structure_Å": "Al1 0.00 0.00 1.78; Cl2 -1.31 2.74 2.05; H3 -1.65 0.08 1.17; H4 0.08 -0.38 3.31; H5 1.05 1.22 1.28; Al(s) 1.08 1.47 -0.51; Cu(s) -1.14 -0.23 -0.35; Al(s) 0.70 -1.98 -0.05; Al(s) -2.12 2.35 0.04"}}, "run_times": ["a search for a fragment's poses with the learned potential PET-MAD (77 atoms): 259 s on 16 vCPUs (Intel Xeon).", "a search for a step's saddles with the learned potential PET-MAD (77 atoms): 400 s on 16 vCPUs (AMD EPYC).", "rev-vdW-DF2 search for a saddle and its ends in our DFT code, with the learned potential PET-MAD choosing the steps, 2 runs (77 atoms): 321 to 1,217 s each on 16 vCPUs (AMD EPYC, Intel Xeon).", "rev-vdW-DF2 relaxation of a slab in our DFT code (72 atoms): 53 s on 16 vCPUs (Intel Xeon).", "rev-vdW-DF2 single point on a slab in our DFT code, with a search for lower electronic states, 3 runs (72 to 77 atoms): 18 to 276 s each on 16 vCPUs (AMD EPYC, Intel Xeon).", "r²SCAN+rVV10 single point on a slab in our DFT code, with a search for lower electronic states, 2 runs (72 to 77 atoms): 144 to 152 s each on 16 vCPUs (AMD EPYC, Intel Xeon).", "optB88-vdW single point on a slab in our DFT code, with a search for lower electronic states, 2 runs (72 to 77 atoms): 28 to 50 s each on 16 vCPUs (AMD EPYC, Intel Xeon).", "RPBE single point on a slab in our DFT code, with a search for lower electronic states, 2 runs (72 to 77 atoms): 21 to 27 s each on 16 vCPUs (AMD EPYC).", "searches for saddles and their ends with a learned potential, and not DFT (77 atoms): 24 s on one shared H100.", "rev-vdW-DF2 force constants of an adsorbate by finite differences in our DFT code (77 atoms): 256 s on 16 vCPUs (AMD EPYC)."]}